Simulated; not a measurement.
{"formula": "CaLa2NbO6", "space_group": "R-3", "property": "Bader charges", "method": {"name": "r²SCAN, with Bader's analysis of the density", "program": "our DFT code", "known_error": "In our tests on over 100 crystals, our DFT code's and VASP's mean charges of an element differed by 0.01 e in the median, and by about 0.3 e at most, in perchlorates, where our DFT code's match a calculation with all the electrons."}, "notes": ["A Bader charge is not an oxidation state: in a salt it's usually smaller, and in an alloy it also counts how the atoms share the space.", "Our own script averages the atoms' charges, and gives any maximum of the density on a bond between two like atoms of a non-metal or metalloid to those atoms.", "The remaining notes are on the crystal's structure and ground state.", "r²SCAN can choose the wrong magnetic order, or give one to a crystal that really has none."], "caution": "The crystal's structure or ground state is in some doubt; see the notes after the results.", "values": {"mean_charges_e": {"Ca": 1.55, "La": 2.09, "Nb": 2.51, "O": -1.37}, "mean_basin_volumes_Å3": {"Ca": 11.0, "La": 19.1, "Nb": 9.8, "O": 13.9}}, "structure": {"cell": {"a": 6, "c": 13.705}, "sites": [["Ca", "3a", 0, 0, 0], ["La", "6c", 0, 0, 0.2645], ["Nb", "3b", 0, 0, 0.5], ["O", "18f", 0.0294, 0.408, 0.2497]], "relaxed_in": "r²SCAN", "starting_structure": "a calculated one from the Alexandria database"}, "ground_state": {"method": "r²SCAN", "program": "our DFT code", "energy_above_hull_meV_per_atom": 74, "magnetic_order": "ferromagnetic", "kind_of_order_is_decided_in_this_method": false}, "notes_on_the_results": {"notes": ["The remaining notes are on the crystal's structure and ground state.", "The magnetic order is undecided, since the lowest states are too close to rank with confidence.", "The gap depends on the order: in r²SCAN and on the same k-points, another state, with opposed spins and no net moment, has a gap that is 0.14 eV wider.", "Without a U, the gap in r²SCAN of a compound with moments on an open d shell can be several times too narrow."]}, "run_times": {"this_property": ["Our DFT code, r²SCAN single point with Bader charges (10 atoms, 400 k-points, spin-polarised): 19 s on 16 vCPUs (AMD EPYC)."]}}